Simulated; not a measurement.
{"formula": "SrCoIrO6", "space_group": "P312", "property": "relaxed structure and formation energy", "method": {"name": "r²SCAN+U (U = 2.3 eV on Co)", "program": "Our DFT code, and our DFT code for spin–orbit coupling, in r²SCAN's locally collinear form", "known_error": "On oxides and halides with a U in our tests, it missed measured formation enthalpies by 0.03 eV per atom and volumes by 1% on average. Its competing phases and elements may have used one too. Put on one zero, their energies agreed within 0.13 meV per atom in nine of ten, but about one magnetic run in fifty ended in another state."}, "notes": ["A learned potential took the relaxation's first steps, and DFT finished it. No distortion of lower symmetry was looked for, except any that an order of spins or orbitals brings, so the crystal may be unstable against one.", "The hull is built from a list of measured and predicted phases of these elements, in the same method. Most of those were relaxed by a learned potential and then loosely by DFT, which in a few left the potential's cell as it was.", "The energies of the metals with a U, and of O₂, F₂ and Cl₂, each have a shift that is fitted to measured formation enthalpies.", "The formation energy is relative to fcc Sr (ferromagnetic in r²SCAN, unlike the real metal; the moments lower that metal by about 8 meV per Sr atom), Co's fitted energy, fcc Ir and O₂'s fitted energy.", "Our list of phases has no other structure of this formula, so none was compared.", "The magnetic orders were compared without spin–orbit coupling, which is strong on Ir, and can change which is lowest.", "r²SCAN+U can choose the wrong magnetic order, or give one to a crystal that really has none."], "caution": "Some of these results are doubtful; see the notes after them.", "structure": {"cell": {"a": 5.039, "c": 5.351}, "sites": [["Sr", "1a", 0, 0, 0], ["Co", "1d", "1/3", "2/3", 0.5], ["Ir", "1f", "2/3", "1/3", 0.5], ["O", "6l", 0.0029, 0.3814, 0.6954]], "relaxed_in": "r²SCAN+U (U = 2.3 eV on Co)", "before_relaxation": {"source": "a calculated one from the Alexandria database", "space_group": "P312", "cell": {"a": 5.102, "c": 5.382}, "sites": [["Sr", "1a", 0, 0, 0], ["Co", "1d", "1/3", "2/3", 0.5], ["Ir", "1f", "2/3", "1/3", 0.5], ["O", "6l", 0.0053, 0.3835, 0.6962]]}}, "values": {"formation_energy_eV_per_atom": -1.464, "energy_above_hull_meV_per_atom": 26, "band_gap_eV": 0.0, "states_at_fermi_level_per_eV_per_atom": 0.25, "unenhanced_sommerfeld_coefficient_mJ_per_K2_per_mol_of_atoms": 0.58, "density_g_per_cm3": 6.14, "volume_Å3_per_atom": 13.07, "magnetic_order": "antiferromagnetic", "kind_of_order_is_decided_in_this_method": true, "net_moment_μB_per_formula_unit": 0.0, "formation_energy_with_spin_orbit_eV_per_atom": -1.477, "band_gap_with_spin_orbit_eV": 0.0, "states_at_fermi_level_with_spin_orbit_per_eV_per_atom": 0.2, "dimensions_of_bonding": 3, "is_polar": false, "nearest_neighbours_Å": {"Co–O": 1.88, "Ir–O": 1.9, "Sr–O": 2.51}, "neighbours": {"Sr": "6 O at 2.51 Å [SrO₆ octahedron, angles 83 to 98°]", "Co": "6 O at 1.88 Å [CoO₆ octahedron, angles 80 to 97°]", "Ir": "6 O at 1.90 Å [IrO₆ octahedron, angles 79 to 97°]", "O": "1 Co at 1.88 Å, 1 Ir at 1.90 Å (Co–O–Ir 101°) and 1 Sr at 2.51 Å"}, "shortest_distances_of_other_pairs_Å": {"Co–Ir": 2.91, "Sr–Co": 3.95, "Sr–Ir": 3.95}, "lowest_mixture_of_other_formulas": [{"formula": "Sr3Ir2O9", "space_group": "Cm", "share_of_atoms": 0.518, "formation_energy_eV_per_atom": -1.985, "structure_is_from": "our own calculations"}, {"formula": "CoIrO4", "space_group": "I4_1md", "share_of_atoms": 0.222, "formation_energy_eV_per_atom": -1.057, "structure_is_from": "Alexandria"}, {"formula": "Co3O4", "space_group": "Fd-3m", "share_of_atoms": 0.173, "formation_energy_eV_per_atom": -1.309, "structure_is_from": "the Materials Project"}, {"formula": "O2", "share_of_atoms": 0.086}], "energy_above_that_mixture_meV_per_atom": 26}, "notes_on_the_results": {"notes": ["The values with spin–orbit coupling rest on a further run, with no atom moved and the spins started along c. All the others leave it out. In our tests on six compounds, our DFT code and VASP differed by 0.01 eV per atom on average in the coupling's effect on the formation energy. The states vary steeply with energy near the Fermi level, so their average can be far from the density at that level itself.", "The states at the Fermi level are averaged over about 0.1 eV. Its bands overlap so little that this average may be what gives it most of them, so they and the Sommerfeld coefficient are only rough.", "Through its 6 O, Sr shares corners with 6 Co and 6 Ir. Through its 6 O, Co shares edges with 3 Ir, and corners with 6 Sr. Through its 6 O, Ir shares edges with 3 Co, and corners with 6 Sr.", "In its magnetic order, a distortion strains the crystal by up to 1.2% and shifts atoms by up to 0.03 Å, which is averaged out in the structure that is given. Before that averaging, Ir has 6 O (2 at 1.88, 2 at 1.91 and 2 at 1.92 Å).", "Occupations of the d shells' natural orbitals, out of 1 for each spin, with U = 2.3 eV on Co: Co, majority 0.98 × 2, 0.94, 0.37, 0.35 and minority 0.99, 0.97, 0.93, 0.37, 0.34.", "Any gap is under 0.05 eV, as the valence and conduction bands touch or nearly do.", "With spin–orbit coupling any gap is at most 0.05 eV.", "The crystal comes out as a metal with its U, which suits insulators: a U favours moments, and an order of charges or orbitals that would open a gap can be missed.", "That build's U acts on slightly different orbitals, and its runs started from the ground state's moments, but not from its filling of the orbitals. The spins' common axis was held where it started, and another may be lower in energy. Of the runs with and without the coupling, our DFT code warned, as it usually does for a metal with a U, that a state with another order of spins, orbitals or charges may be lower and have a gap.", "With spin–orbit coupling, Ir's spin density can point many ways within each atom, and r²SCAN has no unique form for that. The run with it takes the locally collinear form, which follows the spin's direction at each point. The gap and Ir's spin can depend strongly on that choice, and on the code. The projected form, which is our DFT code's default and takes only the spin along one axis, tends to give narrower gaps, and the multicollinear form wider ones. None is known to be the most accurate. We haven't tested this form's energies or densities of states against another code."]}, "run_times": {"relaxation_and_ground_state": ["The learned potential PET-OMat, first guess at the structure, which DFT may not use (9 atoms): 8 s on 4 vCPUs (Intel Xeon).", "Our DFT code, r²SCAN+U single point, 26 runs: from 11 s (9 atoms, 294 k-points, light settings) to 45 s (9 atoms, 6×6×6 k-mesh, spin-polarised, light settings) on 4 vCPUs (AMD EPYC), summing to 10 min.", "Our DFT code, r²SCAN+U single point, 15 runs (spin-polarised): from 14 s (18 atoms, 147 k-points, light settings) to 3.7 min (36 atoms, 216 k-points) on 16 vCPUs (AMD EPYC), summing to 16 min.", "Our DFT code, r²SCAN+U search for the lowest filling of the orbitals, 2 runs (9 atoms, 3×3×3 k-mesh, spin-polarised, light settings): 39 s to 2.5 min each on 4 vCPUs (AMD EPYC).", "Our DFT code, r²SCAN+U relaxation, 15 runs (spin-polarised): from 15 s (9 atoms, 448 k-points, 5 steps) to 1.9 min (36 atoms, 100 k-points, 2 steps) on 16 vCPUs (AMD EPYC), summing to 15 min.", "Our DFT code, r²SCAN+U single point, 3 runs (spin-polarised, light settings): from 38 s (9 atoms, 294 k-points) to 2.5 min (18 atoms, 147 k-points) on 4 vCPUs (AMD EPYC), summing to 5.6 min.", "Our DFT code, r²SCAN+U relaxation, 2 runs (9 atoms, 7×7×7 k-mesh, spin-polarised): 85 s (6 steps) and 1.9 min (8 steps) on 16 vCPUs (AMD EPYC).", "Our DFT code, r²SCAN+U single point with band energies, 2 runs (18 atoms, 360 k-points, spin-polarised): 39 s (bands at 27 k-points) and 61 s (bands at 264 k-points) on 16 vCPUs (AMD EPYC).", "Our DFT code, r²SCAN+U single point with band energies (18 atoms, 90 k-points, bands at 11 k-points, with the density of states on a finer mesh, spin-polarised): 3.6 min on 4 vCPUs (Intel Xeon).", "Our DFT code, r²SCAN+U+SOC single point with band energies (18 atoms, 90 k-points, bands at 11 k-points, with a search for the band edges over many further k-points, with the density of states on a finer mesh): 99 min on 4 vCPUs (Intel Xeon).", "Together these used 18 vCPU-hours."]}}